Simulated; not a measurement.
{"formula": "CdOsBr6", "space_group": "C2/m", "property": "electric field gradients and quadrupole couplings", "method": {"name": "r²SCAN+rVV10", "program": "dft", "known_error": "These runs use the DFT code's usual PAW data, as the ground state did."}, "notes": ["The gradients are for atoms at rest. Vzz is the tensor's principal value of largest size. A coupling is the size of eQVzz/h, for the isotope's tabulated quadrupole moment Q (Stone, IAEA, INDC(NDS)-0833, 2021). A site's number counts its element's sites in the structure's order.", "Spin–orbit coupling is left out, which can move the gradients at and beside Os. In our tests it moved some heavy elements' by next to nothing, and Bi's in Bi₂Se₃ by over half.", "We haven't compared a gradient at Os with measurement, so the known error doesn't cover it.", "The gradients are those of the magnetic state, whose order, uneven filling of the orbitals or slight distortion can give a site a gradient or an asymmetry that the structure's symmetry forbids. Where it makes a site's atoms differ, the largest is given. An NQR line leaves out the hyperfine field of that order, which would split it.", "The gradient at Os depends on how its open d shell is filled, which spin–orbit coupling, left out here, can change. In our tests on four salts of Fe with nearly degenerate d orbitals, the splittings were mostly 1.6 to 3 times too large.", "The remaining notes are on the crystal's structure and ground state.", "Without a U, the gap in r²SCAN+rVV10 of a compound with moments on an open d shell can be several times too narrow.", "With spin–orbit coupling a gap in r²SCAN+rVV10 is usually too narrow, so it needn't be nearer the real one than the gap without.", "The magnetic orders were compared without spin–orbit coupling, which is strong on Os, and can change which is lowest.", "r²SCAN+rVV10 can choose the wrong magnetic order, or give one to a crystal that really has none."], "caution": "Some of these results are doubtful; see the notes after them.", "values": {"sites": {"Cd": {"Vzz_1e21_V_per_m2": 16.2, "asymmetry": 0.32}, "Os": {"Vzz_1e21_V_per_m2": 26.7, "asymmetry": 0.04, "Vzz_axis": "towards a neighbouring Br", "isotope": "189Os", "quadrupole_coupling_size_MHz": 554, "highest_NQR_line_MHz": 277}, "Br1": {"Vzz_1e21_V_per_m2": 40.5, "asymmetry": 0.04, "isotope": "79Br", "quadrupole_coupling_size_MHz": 302, "highest_NQR_line_MHz": 151}, "Br2": {"Vzz_1e21_V_per_m2": 31.7, "asymmetry": 0.84, "isotope": "79Br", "quadrupole_coupling_size_MHz": 237, "highest_NQR_line_MHz": 132}}}, "structure": {"cell": {"a": 6.686, "b": 11.091, "c": 6.605, "beta": 109.97}, "sites": [["Cd", "2a", 0, 0, 0], ["Os", "2d", 0, 0.5, 0.5], ["Br", "4i", 0.2722, 0, 0.7202], ["Br", "8j", 0.2291, 0.3409, 0.7379]], "relaxed_in": "r²SCAN+rVV10", "starting_structure": "a calculated one from the Alexandria database"}, "ground_state": {"method": "r²SCAN+rVV10", "program": "dft", "energy_above_hull_meV_per_atom": 47, "magnetic_order": "antiferromagnetic"}, "notes_on_the_results": {"notes": ["By Löwdin's projections in the DFT code, Os's d orbitals hold 6.54 electrons, and dxy + dx²−y² − (dxz + dyz)/2 − dz² is +0.54, with z along the axis of Vzz. These counts move charge from anions to cations, so they compare only between sites with like neighbours, and to about 0.03 electron. A positive imbalance makes Vzz more positive, but uneven p orbitals, which aren't counted, often outweigh it.", "Where the asymmetry is near 1, Vzz's sign and axis say little.", "The remaining notes are on the crystal's structure and ground state.", "By the formula's charges, its Os has four 5d electrons, and in an octahedron spin–orbit coupling usually leaves such an ion with no moment (J = 0). So the real crystal may well have no moments on Os, and no order of them. In our tests K₂OsBr₆ and Ba₂YIrO₆ kept their moments even with the coupling, though both are really non-magnetic (Warzanowski et al., doi:10.1103/PhysRevB.108.125120, 2023; and Hammerath et al., arXiv:1707.06027, 2017)."]}, "run_times": {"this_property": ["r²SCAN+rVV10 single point with electric field gradients (16 atoms, 96 k-points, spin-polarised): 25 s on 16 vCPUs (Intel Xeon).", "r²SCAN+rVV10 single point (16 atoms, 96 k-points, spin-polarised): 61 s on 16 vCPUs (Intel Xeon).", "Together these used 23 vCPU-minutes."]}}